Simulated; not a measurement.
{"formula": "TaNbNi4Ir2", "space_group": "Amm2", "property": "Mössbauer parameters", "of": {"nucleus": "193Ir"}, "method": {"name": "r²SCAN", "program": "dft", "known_error": "These runs use's own PAW data, which differ from the ground state's."}, "notes": ["Spin–orbit coupling is left out, which can move the gradients at and beside Ta and Ir. In our tests it moved some heavy elements' by next to nothing, and Bi's in Bi₂Se₃ by over half."], "values": {"sites": {"Ir": {"isomer_shift_mm_per_s": 1.35, "quadrupole_splitting_mm_per_s": 2.4, "Vzz_1e21_V_per_m2": 15.5, "asymmetry": 0.19, "Vzz_axis": "at 41° to its shortest bond (to Ni)"}}}, "structure": {"cell": {"a": 4.263, "b": 5.408, "c": 9.107}, "sites": [["Ta", "2a", 0, 0, 0], ["Nb", "2b", 0.5, 0, 0.3288], ["Ni", "2a", 0, 0, 0.4992], ["Ni", "2b", 0.5, 0, 0.8259], ["Ni", "4e", 0.5, 0.2392, 0.5759], ["Ir", "4d", 0, 0.2403, 0.743]], "relaxed_in": "r²SCAN", "starting_structure": "a calculated one, made by putting other elements into a structure from the Materials Project or the Crystallography Open Database and relaxing it with the learned potential PET-OMat"}, "ground_state": {"method": "r²SCAN", "program": "dft", "energy_above_hull_meV_per_atom": 15, "magnetic_order": "none"}, "notes_on_the_results": {"notes": ["The parameters are for atoms at rest. Velocities are for the γ ray of 73 keV. The splitting has the sign of eQVzz, for the ground level's tabulated quadrupole moment Q of +751 mb (Stone, IAEA, INDC(NDS)-0833, 2021).", "By Löwdin's projections in the DFT code, Ir's d orbitals hold 7.98 electrons, and dxy + dx²−y² − (dxz + dyz)/2 − dz² is 0.00, with z along the axis of Vzz. These counts move charge from anions to cations, so they compare only between sites with like neighbours, and to about 0.03 electron. A positive imbalance makes Vzz more positive, but uneven p orbitals, which aren't counted, often outweigh it.", "The isomer shift is against Ir metal, from the density at the nucleus by a straight line that is fitted to the measured shifts of 7 sites. So few sites make the known error itself unsure, and five of them are complex ions, which we calculated in salts of our own choice."]}, "run_times": {"this_property": ["r²SCAN single point with electric field gradients (8 atoms, 4,096 k-points): 1.7 min on 4 vCPUs (AMD EPYC).", "r²SCAN single point with electric field gradients on a coarser k-mesh as a check (8 atoms, 1,872 k-points): 2.2 min on 4 vCPUs (Intel Xeon).", "r²SCAN single point (8 atoms, 864 k-points): 90 s on 4 vCPUs (AMD EPYC).", "Together these used 22 vCPU-minutes."]}}